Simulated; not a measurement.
{"formula": "MgGaAlTeSe3", "space_group": "P1", "property": "Seebeck coefficient against doping and temperature", "of": {"carriers": "electrons"}, "method": {"name": "Boltzmann equation at a constant relaxation time, on r²SCAN's bands with spin–orbit coupling and without rVV10", "program": "The DFT code and BoltzTraP2 26.3.1", "known_error": "In our only tests with gaps over 1 eV in r²SCAN, on three oxides and TiCoSb, whose gaps reach 2.2 eV, it fell short of all 14 measured coefficients, typically by a third."}, "notes": ["BoltzTraP2 interpolated the bands from 595 k-points that symmetry leaves distinct, and misses further points near the edges by about 1 meV.", "Each mass is that of one parabolic band with as many electrons and the same conductivity or Seebeck coefficient.", "The values without an axis are for grains of all orientations side by side. In so low a symmetry the axes are the conductivity's principal ones, which are found anew at each doping and temperature.", "While one sign of carrier conducts, the coefficient depends on how the relaxation time changes with energy, and not on its length. The second set of values has scattering in proportion to the density of states, which in doped crystals missed measurements by more, nearly always falling short, and sometimes had the wrong sign.", "The highest power factor is sought among the dopings of 10¹⁷ to 10²¹ per cm³ that give the coefficient the carriers' own sign, and leave the Fermi level within 0.5 eV of the gap.", "Doping only moves the Fermi level in the static crystal's bands, which is crude at 10²¹ per cm³. Phonon drag and polarons are left out, and whether the crystal can be so doped or so heated isn't calculated.", "The remaining notes are on the crystal's structure and ground state.", "The gap in r²SCAN+rVV10 is typically 20 to 30% too narrow, by our tests."], "structure": {"cell": {"a": 5.798, "b": 5.914, "c": 6.777, "alpha": 114.26, "beta": 114.51, "gamma": 91.06}, "sites": [["Mg", "1a", 0, 0, 0], ["Ga", "1a", 0.5276, 0.4895, 0.0132], ["Al", "1a", 0.7862, 0.2624, 0.5235], ["Te", "1a", 0.4071, 0.8624, 0.2974], ["Se", "1a", 0.1528, 0.1306, 0.7461], ["Se", "1a", 0.6255, 0.5963, 0.7429], ["Se", "1a", 0.9007, 0.3941, 0.2786]], "relaxed_in": "r²SCAN+rVV10", "starting_structure": "a calculated one from the Open Quantum Materials Database"}, "values": {"net_doping_per_cm3": [1e+18, 1e+19, 1e+20, 1e+21], "seebeck_coefficient_microvolt_per_K": {"300 K": [-394, -222, -97, -34], "600 K": [-535, -341, -172, -67], "900 K": [-612, -416, -232, -97]}, "seebeck_coefficient_with_scattering_by_density_of_states_microvolt_per_K": {"300 K": [-274, -102, -42, 17], "600 K": [-410, -220, -81, 15], "900 K": [-493, -298, -127, -3]}, "seebeck_coefficient_by_axis_microvolt_per_K": {"best conducting": {"300 K": [-392, -221, -98, -36], "600 K": [-535, -342, -173, -71], "900 K": [-614, -418, -234, -101]}, "second": {"300 K": [-387, -216, -96, -41], "600 K": [-532, -340, -174, -80], "900 K": [-618, -421, -239, -110]}, "third": {"300 K": [-406, -233, -98, -20], "600 K": [-537, -343, -168, -41], "900 K": [-603, -406, -218, -67]}}, "conductivity_over_relaxation_time_1e18_per_ohm_m_s": {"300 K": [0.09, 0.84, 6.8, 40], "600 K": [0.07, 0.68, 6.1, 37], "900 K": [0.055, 0.55, 5.1, 33]}, "conductivity_over_relaxation_time_by_axis_1e18_per_ohm_m_s": {"best conducting": {"300 K": [0.1, 0.97, 7.8, 47], "600 K": [0.08, 0.78, 6.9, 43], "900 K": [0.064, 0.63, 5.8, 39]}, "second": {"300 K": [0.097, 0.89, 6.9, 43], "600 K": [0.072, 0.7, 6.2, 40], "900 K": [0.057, 0.57, 5.3, 37]}, "third": {"300 K": [0.069, 0.67, 5.9, 30], "600 K": [0.057, 0.57, 5.1, 26], "900 K": [0.045, 0.44, 4.1, 22]}}, "fermi_level_above_the_conduction_band_bottom_eV": {"300 K": [-0.04, 0.03, 0.13, 0.37], "600 K": [-0.17, -0.04, 0.1, 0.35], "900 K": [-0.33, -0.15, 0.05, 0.31]}, "conductivity_mass_in_electron_masses": {"300 K": [0.31, 0.33, 0.41, 0.71], "600 K": [0.4, 0.41, 0.46, 0.77], "900 K": [0.51, 0.51, 0.56, 0.86]}, "seebeck_mass_in_electron_masses": {"300 K": [0.46, 0.54, 0.75, 1.1], "600 K": [0.69, 0.71, 0.81, 1.1], "900 K": [0.84, 0.84, 0.9, 1.2]}, "highest_power_factor_over_relaxation_time_1e10_W_per_m_K2_s": {"300 K": 6.6, "600 K": 19, "900 K": 34}, "doping_at_that_power_factor_per_cm3": {"300 K": 7e+19, "600 K": 2e+20, "900 K": 4e+20}, "seebeck_coefficient_at_that_power_factor_microvolt_per_K": {"300 K": -112, "600 K": -125, "900 K": -140}, "gap_of_these_bands_eV": 2.38}, "ground_state": {"method": "r²SCAN+rVV10", "program": "dft", "energy_above_hull_meV_per_atom": 37, "magnetic_order": "none"}, "notes_on_the_results": {"notes": ["The bands have a gap of 2.38 eV, against a gap of 2.46 eV without spin–orbit coupling.", "Within 0.3 eV of their bottom, the conduction bands have minima at Γ (one valley), at the zone-boundary point k = (0, 0, 0.5) (one valley, 0.06 eV higher), at the zone-boundary point k = (0.5, 0.5, −0.5) (one valley, 0.06 eV higher) and at the zone-boundary point k = (0.5, −0.5, 0) (one valley, 0.27 eV higher). Here k is in the reciprocal axes of the conventional cell. Valleys with a barrier of under 15 meV between them count as one."]}, "run_times": {"this_property": ["r²SCAN single point (7 atoms, 4×4×4 k-mesh): 18 s on 4 vCPUs (AMD EPYC).", "r²SCAN single point (7 atoms, 252 k-points): 13 s on 16 vCPUs (AMD EPYC).", "r²SCAN single point with band energies (7 atoms, 4×4×4 k-mesh, bands at 197 k-points): 17 s on 16 vCPUs (AMD EPYC).", "r²SCAN single point with band energies (7 atoms, 4×4×4 k-mesh, bands at 29 k-points): 25 s on 4 vCPUs (AMD EPYC).", "r²SCAN+SOC single point with band energies, 3 runs (7 atoms, 4×4×4 k-mesh): from 22 s (bands at 128 k-points) to 59 s (bands at 306 k-points) on 16 vCPUs (AMD EPYC), summing to 2.0 min.", "BoltzTraP2, band interpolation and Boltzmann transport (7 atoms, 14 bands, 595 irreducible k-points): 18 s on 4 vCPUs (AMD EPYC).", "BoltzTraP2, band interpolation and search for valleys (7 atoms, 14 bands, 595 irreducible k-points): 10 s on 4 vCPUs (AMD EPYC).", "Together these used 45 vCPU-minutes."]}}